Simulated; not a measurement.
{"formula": "La4O4Te3", "space_group": "Amm2", "property": "orbital make-up of the electronic states", "method": {"name": "r²SCAN, with Löwdin's projections of the states", "program": "our DFT code", "known_error": "In our tests on 61 crystals, our DFT code and VASP agreed within 0.05 eV on a centre and 1 point on a share nine times in ten, but another choice of orbitals often changes a share by 10 to 60% of itself, and typically moves a centre by 0.1 eV, or by 0.3 for an early metal's d and 0.7 for a metal's p."}, "notes": ["Our DFT code projects the states on free atoms' orbitals, made orthogonal by Löwdin's method, and our own script averages over energy, so counts and shares are approximate.", "A shell's centre is the mean energy of the middle 80% of its filled states, over all its element's atoms, and its marks are the means around their 10% and 90% points. Its count includes its share of the bonds, so a formally empty shell has one too.", "What a shell has below the lowest energy that is counted, as in the 2s bands of N, O and F, is left out, so its count can be short.", "Energies are from the valence-band top, and states are counted down to −12 eV, or −17 for Te 5s. A shell may have gaps between its marks, so its centre is a mean and needn't be a level. Weight in a distant band can pull a mark far out, and the centre too.", "The shares of the highest filled and the lowest empty state are means over any states that are degenerate with them. Those within 0.3 eV can differ, since a flatter band nearby can outweigh that state.", "The rest of the states lies in shells that aren't named, such as most elements' outer s, or in no orbital, as between the atoms. Most metals' empty p shells aren't projected on, so their neighbours' counts and shares take in part of that weight.", "The d shell of La is wide enough to take in part of the neighbours' states, so its weight in the filled states can be too high.", "The f shell of La is empty in the free atom, so its count is mixed in from other states, and its weight in the filled states depends much on the projection.", "r²SCAN puts the empty f levels of La too low, so their share of the lowest empty states can be too high.", "These states are calculated without spin–orbit coupling, which would split Te 5p.", "The remaining notes are on the crystal's structure and ground state.", "The gap in r²SCAN is typically 20 to 30% too narrow, by our tests."], "values": {"filled_shells": {"La 5d": {"electrons_per_atom": 1.3, "centre_eV": -3.81, "lower_mark_eV": -5.9, "upper_mark_eV": -1.7}, "La 4f": {"electrons_per_atom": 0.2, "centre_eV": -3.03, "lower_mark_eV": -4.3, "upper_mark_eV": -1.1}, "O 2p": {"electrons_per_atom": 4.7, "centre_eV": -3.81, "lower_mark_eV": -4.5, "upper_mark_eV": -2.8}, "Te 5s": {"electrons_per_atom": 1.8, "centre_eV": -10.92, "lower_mark_eV": -12.1, "upper_mark_eV": -7.8}, "Te 5p": {"electrons_per_atom": 4.4, "centre_eV": -2.46, "lower_mark_eV": -4.6, "upper_mark_eV": -0.8}}, "shares_within_0.3_eV_of_the_valence_band_top_percent": {"Te 5p": 75, "La 5d": 11, "Te 5s": 4, "La 4f": 4, "O 2p": 3, "the rest": 3}, "shares_within_0.3_eV_of_the_conduction_band_bottom_percent": {"Te 5p": 65, "La 5d": 14, "La 4f": 9, "Te 5s": 5, "O 2p": 2, "the rest": 6}, "shares_of_the_highest_filled_state_percent": {"Te 5p": 71, "La 5d": 12, "Te 5s": 5, "La 4f": 5, "O 2p": 3, "the rest": 4}, "shares_of_the_lowest_empty_state_percent": {"Te 5p": 68, "La 5d": 11, "La 4f": 8, "Te 5s": 7, "O 2p": 1, "the rest": 6}}, "structure": {"cell": {"a": 8.969, "b": 4.198, "c": 13.745}, "sites": [["La", "2a", 0, 0, 0], ["La", "2b", 0.5, 0, 0.0188], ["La", "4c", 0.2382, 0, 0.6682], ["O", "2a", 0, 0, 0.5766], ["O", "2b", 0.5, 0, 0.607], ["O", "4c", 0.2442, 0, 0.083], ["Te", "2a", 0, 0, 0.2975], ["Te", "4c", 0.3407, 0, 0.3543]], "relaxed_in": "r²SCAN", "starting_structure": "a calculated one from the Alexandria database"}, "ground_state": {"method": "r²SCAN", "program": "our DFT code", "energy_above_hull_meV_per_atom": 53, "magnetic_order": "none"}, "run_times": {"this_property": ["Our DFT code, r²SCAN single point with density of states (11 atoms, 108 k-points, 1,372-point k-mesh for the density of states): 48 s on 16 vCPUs (AMD EPYC)."]}}